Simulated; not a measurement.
{"formula": "C4H32Ca3O26P2", "space_group": "P-1", "property": "spin–orbit splittings at the band edges", "method": {"name": "r²SCAN with spin–orbit coupling", "program": "dft", "known_error": "In our tests on 11 semiconductors with no atom heavier than tellurium, r²SCAN's split-off energies were typically 5% under the measured ones (in Carrier and Wei, arXiv:cond-mat/0403409), while its gaps are usually too narrow, and its spin splittings have had only one test against measurement (Sakano et al., arXiv:1205.3005)."}, "notes": ["The bands, and so the gap, were made self-consistent with spin–orbit coupling, with no atom moved.", "The crystal has an inversion, which with time reversal keeps every level twofold, so no band's spins are split.", "Coordinates of k are in the reciprocal axes of the conventional cell.", "The remaining notes are on the crystal's structure and ground state.", "In a crystal of molecules, the gap in r²SCAN+rVV10 was typically 35 to 45% narrower than by G₀W₀ in our tests."], "structure": {"cell": {"a": 6.158, "b": 9.174, "c": 11.151, "alpha": 66.75, "beta": 85.94, "gamma": 86.79}, "sites": [["Ca", "1a", 0, 0, 0], ["Ca", "2i", 0.4389, 0.3945, 0.2893], ["H", "2i", 0.04, 0.4994, 0.684], ["H", "2i", 0.0679, 0.8613, 0.7644], ["H", "2i", 0.0544, 0.1577, 0.4148], ["H", "2i", 0.0915, 0.6537, 0.239], ["H", "2i", 0.1114, 0.5362, 0.8506], ["H", "2i", 0.1576, 0.2585, 0.5462], ["H", "2i", 0.2125, 0.6605, 0.5196], ["H", "2i", 0.282, 0.5017, 0.9543], ["H", "2i", 0.2861, 0.4771, 0.5577], ["H", "2i", 0.2934, 0.8917, 0.5419], ["H", "2i", 0.321, 0.8019, 0.9108], ["H", "2i", 0.3984, 0.2347, 0.5858], ["H", "2i", 0.3764, 0.287, 0.8895], ["H", "2i", 0.3987, 0.9738, 0.8288], ["H", "2i", 0.4038, 0.7559, 0.1703], ["H", "2i", 0.4345, 0.95, 0.6275], ["C", "2i", 0.108, 0.1336, 0.2454], ["C", "2i", 0.2122, 0.2364, 0.1141], ["P", "2i", 0.2023, 0.9247, 0.3008], ["O", "2i", 0.0879, 0.8418, 0.4362], ["O", "2i", 0.0915, 0.5399, 0.259], ["O", "2i", 0.1384, 0.859, 0.2025], ["O", "2i", 0.1586, 0.1933, 0.3396], ["O", "2i", 0.1721, 0.2077, 0.0162], ["O", "2i", 0.2377, 0.5807, 0.8698], ["O", "2i", 0.2728, 0.5649, 0.5885], ["O", "2i", 0.2979, 0.3116, 0.5245], ["O", "2i", 0.3081, 0.9095, 0.9067], ["O", "2i", 0.3339, 0.3447, 0.1085], ["O", "2i", 0.3664, 0.8583, 0.6231], ["O", "2i", 0.4489, 0.923, 0.3113], ["O", "2i", 0.4902, 0.33, 0.82]], "relaxed_in": "r²SCAN+rVV10", "starting_structure": "a measured one from the Crystallography Open Database"}, "values": {"r²SCAN_gap_without_the_coupling_eV": 5.53, "r²SCAN_gap_with_the_coupling_eV": 5.53, "valence_top_at": "zone-boundary point k = (0.5, 0.5, 0)", "conduction_bottom_at": "near k = (−0.17, 0.33, 0.08)", "valence_spin_splitting_meV": 0, "valence_spin_splitting_coefficient_α_eV_Å": 0, "conduction_spin_splitting_meV": 0, "conduction_spin_splitting_coefficient_α_eV_Å": 0}, "ground_state": {"method": "r²SCAN+rVV10", "program": "dft", "energy_above_hull_meV_per_atom": 59, "magnetic_order": "none"}, "notes_on_the_results": {"notes": ["Without the coupling, neither edge is a threefold level that lies clear of the other bands, so no split-off energy is given."]}, "run_times": {"this_property": ["r²SCAN single point, 2 runs (67 atoms): 15 s (72 k-points) and 21 s (24 k-points) on 16 vCPUs.", "r²SCAN single point with band energies, 3 runs (67 atoms, 24 k-points): from 27 s (bands at 86 k-points) to 1.7 min (bands at 63 k-points) on 16 vCPUs, summing to 2.6 min.", "r²SCAN+SOC single point with band energies (67 atoms, 24 k-points, with a search for the band edges over many further k-points): 48 s on 16 vCPUs (AMD EPYC).", "Together these used 64 vCPU-minutes."]}}